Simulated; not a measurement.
{"formula": "Ca11Pd4In9", "space_group": "Cmmm", "property": "electric field gradients and quadrupole couplings", "method": {"name": "r²SCAN", "program": "our DFT code", "known_error": "In our tests on 74 crystals, 83 quadrupole couplings of various elements lay typically 10% from the measured ones, and within 25% four times in five, though small ones can be far off."}, "notes": ["The gradients are for atoms at rest. Vzz is the tensor's principal value of largest size. A coupling is the size of eQVzz/h, for the isotope's tabulated quadrupole moment Q (Stone, IAEA, INDC(NDS)-0833, 2021). A site's number counts its element's sites in the structure's order.", "Spin–orbit coupling is left out, which can move the gradients at and beside In. In our tests it moved some heavy elements' by next to nothing, and Bi's in Bi₂Se₃ by over half.", "The gradient at Pd is what is left of large parts that cancel. In our repeats of gradients over 0.3 × 10²¹ V/m² that passed our other checks, our DFT code's and VASP's sizes differed by over a quarter at 3 of 36 sites of Pd and 12 of 55 of Pt."], "caution": "Some of these results are doubtful; see the notes after them.", "structure": {"cell": {"a": 14.836, "b": 22.421, "c": 3.717}, "sites": [["Ca", "2a", 0, 0, 0], ["Ca", "4g", 0.3087, 0, 0], ["Ca", "4i", 0, 0.1608, 0], ["Ca", "4i", 0, 0.3736, 0], ["Ca", "8p", 0.2419, 0.1721, 0], ["Pd", "8q", 0.1522, 0.3991, 0.5], ["In", "2c", 0.5, 0, 0.5], ["In", "8q", 0.1022, 0.2674, 0.5], ["In", "8q", 0.151, 0.0702, 0.5]], "relaxed_in": "r²SCAN", "starting_structure": "a calculated one from the Alexandria database"}, "values": {"sites": {"Ca1": {"Vzz_1e21_V_per_m2": 1.29, "asymmetry": 0.09, "isotope": "43Ca", "quadrupole_coupling_size_MHz": 1.27, "highest_NQR_line_MHz": 0.273}, "Ca2": {"Vzz_1e21_V_per_m2": 1.69, "asymmetry": 0.15, "isotope": "43Ca", "quadrupole_coupling_size_MHz": 1.67, "highest_NQR_line_MHz": 0.357}, "Ca3": {"Vzz_1e21_V_per_m2": -0.59, "asymmetry": 0.83, "isotope": "43Ca", "quadrupole_coupling_size_MHz": 0.587, "highest_NQR_line_MHz": 0.116}, "Ca4": {"Vzz_1e21_V_per_m2": 1.53, "asymmetry": 0.43, "isotope": "43Ca", "quadrupole_coupling_size_MHz": 1.51, "highest_NQR_line_MHz": 0.318}, "Ca5": {"Vzz_1e21_V_per_m2": 0.95, "asymmetry": 0.42, "isotope": "43Ca", "quadrupole_coupling_size_MHz": 0.941, "highest_NQR_line_MHz": 0.198}, "Pd": {"Vzz_1e21_V_per_m2": 11.9, "asymmetry": 0.32, "isotope": "105Pd", "quadrupole_coupling_size_MHz": 189, "highest_NQR_line_MHz": 55.8}, "In1": {"Vzz_1e21_V_per_m2": 11.3, "asymmetry": 0.3, "Vzz_axis": "along c", "isotope": "115In", "quadrupole_coupling_size_MHz": 212, "highest_NQR_line_MHz": 35.0}, "In2": {"Vzz_1e21_V_per_m2": 10.0, "asymmetry": 0.24, "Vzz_axis": "along c", "isotope": "115In", "quadrupole_coupling_size_MHz": 187, "highest_NQR_line_MHz": 31.1}, "In3": {"Vzz_1e21_V_per_m2": 8.25, "asymmetry": 0.59, "Vzz_axis": "along c", "isotope": "115In", "quadrupole_coupling_size_MHz": 154, "highest_NQR_line_MHz": 24.9}}}, "ground_state": {"method": "r²SCAN", "program": "our DFT code", "energy_above_hull_meV_per_atom": 26, "magnetic_order": "none"}, "notes_on_the_results": {"notes": ["At In1, a coarser mesh of k-points changes the gradient by 11%.", "By Löwdin's projections, In1's p orbital along the axis of Vzz holds 0.66 electrons, and the two across it 0.89 each on average; In2's p orbital along the axis of Vzz holds 0.71 electrons, and the two across it 0.86 each on average; In3's p orbital along the axis of Vzz holds 0.72 electrons, and the two across it 0.85 each on average. These counts move charge from anions to cations, so they compare only between sites with like neighbours, and to about 0.03 electron. In our tests such counts followed large changes of a gradient, but not always those of about 10%.", "At Ca1, Ca2, Ca3, Ca4, Ca5 and Pd, a coarser mesh of k-points may change the gradient by up to a quarter, or by 0.04 × 10²¹ V/m² where it is small.", "Where the asymmetry is near 1, Vzz's sign and axis say little."]}, "run_times": {"this_property": ["Our DFT code, r²SCAN single point with electric field gradients, 2 runs (24 atoms): 31 s (168 k-points) and 43 s (288 k-points) on 16 vCPUs (Intel Xeon).", "Our DFT code, r²SCAN single point (24 atoms, 168 k-points): 43 s on 16 vCPUs (Intel Xeon).", "Together these used 31 vCPU-minutes."]}}